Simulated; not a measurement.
{"reaction": "Ru(Me-amd)2(CO)2 + NH3 → Ru(NH2)(Me-amd)(CO)2 + HMe-amd", "what": "Exchange of Me-amd in dicarbonylbis(N,N'-dimethylacetamidinato)ruthenium with NH3, in the gas", "ligands": {"Me-amd": "N,N'-dimethylacetamidinato", "CO": "carbonyl", "NH2": "amido"}, "about": "Each species is calculated as one uncharged molecule in vacuum, in its lowest form found, whatever its form in a real solid, liquid or vapour. Molecules are chosen to fill series, and some have never been made.", "series": ["Exchange of X in Ru(CO)2X2 with NH3, in the gas"], "method": {"program": "The DFT code, in Gaussian basis sets, with all electrons and scalar relativity (X2C).", "structures": "Shapes, conformers and spins were searched with the learned potential OrbMol-v2. The lowest few of each spin were then relaxed in PBE0-D3(BJ), which also gave the harmonic vibrations. That used x2c-TZVPPall on C and H, and the energies' basis on other atoms.", "energies": "Single points on those structures, each with a search for lower electronic states, in x2c-TZVPPall (quadruple zeta from K on) with added diffuse functions, and with no counterpoise correction. Open shells are unrestricted, and so is a singlet where that lowers it. Each species has the spin that is lowest in ωB97M-V, which is the main method. ωB97M(2) is a double hybrid. Its second-order term can fail badly for a partly filled d shell, above all in the first row.", "CCSD(T)": "On restricted Hartree–Fock orbitals, in x2c-TZVPPall, plus MP2's change on going to x2c-QZVPPall with added diffuse functions. Hf to Hg instead have cc-pwCVTZ-PP and cc-pwCVQZ-PP, with core potentials. The valence is correlated, with any shells just under it, and the rest is frozen. It isn't extrapolated to a complete basis.", "thermal_terms": "An ideal gas at 1 bar, of rigid rotors with PBE0-D3(BJ)'s unscaled harmonic vibrations. The entropy of modes under about 100 cm⁻¹ is damped by Grimme's formula. Only one conformer counts, so entropies and free energies of floppy molecules are rough. All the methods share these terms, and the spin–orbit shift.", "charges_and_bond_orders": "Intrinsic charges and spin populations come from the DFT code's own form of intrinsic atomic orbitals, and bond orders are Wiberg–Mayer indices in similar orbitals.", "spin_orbit_coupling": "Its shift is that of self-consistent two-component PBE0, in a triple-zeta basis with spin–orbit core potentials on heavy atoms. A light degenerate radical has its first-order lowering instead, and a free F, Cl or Br atom has its hydride's shift plus that lowering (an atom's from the DFT code's built-in PBE atom)."}, "check_against_measurements": "This reaction counts as unchecked, as the check had too few cases like it. On 30 measured exchange enthalpies (nearly all the mean, per ligand, of replacing all of a centre's halides, methyls or hydrides with HF or water), ωB97M-V is off by a mean of 5 kJ/mol (11%), and passes the marks that were set beforehand.", "check_of_the_search": "Of 139 random reactions that were searched again, with 2.5 times the effort and other random starts, 0 of 263 species and 2 of 32 saddles came out over 4 kJ/mol lower. The largest fall in a barrier was 41 kJ/mol (13%). The reaction enthalpies moved by a mean of 0.1 kJ/mol (0.04%). That leaves out 1 whose repeat hadn't ended.", "products_less_reactants": {"enthalpy_at_298_K_kJ_per_mol": {"ωB97M-V": 123.0, "PBE0-D3(BJ)": 114.7, "r²SCAN-D4": 111.3, "ωB97M(2)": 130.5, "CCSD(T)": 128.5}, "agreement": "The 5 values agree on its sign. They span 19 kJ/mol, or 16% of ωB97M-V's.", "its_parts_kJ_per_mol": {"ωB97M-V electronic energy": 120.2, "spin–orbit shift": 0.0, "PBE0-D3(BJ) zero-point energy": 7.6, "heating to 298 K": -4.7}, "PBE0-D3(BJ)_entropy_at_298_K_J_per_mol_K": 45, "ωB97M-V_Gibbs_energy_at_1_bar_kJ_per_mol": {"298 K": 109, "500 K": 97, "700 K": 85}, "D3(BJ)_dispersion's_part_of_PBE0's_value_kJ_per_mol": 17.0}, "barrier": {"path": "One step, in the reactant's spin, in which one molecule of the co-reactant binds to the centre, and passes a hydrogen to the leaving ligand's donor atom. No other mechanism was searched, and one may be faster. Any complex of the two reactants isn't calculated here. Where a Lewis acid meets a base such as NH3 or H2O, the barrier from their complex can be higher by 100 kJ/mol or more.", "search": "It's the lowest found in 24 tries with the learned potential OrbMol-v2, refined in PBE0-D3(BJ). Only the potential's own saddle, which lies close by, was followed downhill to both sides.", "check_against_measurements": "This kind of step is unchecked, as the check had no such case. A check on 9 measured activation energies (of β-hydride elimination from alkyls of B, Al and Ga, and of the decay of SiH4, Si2H6 and GeH4) missed its marks, as only 5 gave a saddle in PBE0. With ωB97M-V added for such saddles, 9 of the same cases give one, and ωB97M-V is off by a mean of 10 kJ/mol (6.3%), and most on Si2H6, whose saddle lies under its products. Its changes between like molecules are 83% off, and too few are clear for a verdict.", "notes": ["The saddle lies below the separate reactants, which first bind to each other.", "In enthalpy the saddle lies below the separate products, so parting those takes more than this barrier."], "from_the_separate_reactants_to_the_saddle_without_tunnelling": {"enthalpy_at_298_K_kJ_per_mol": {"ωB97M-V": -11.6, "PBE0-D3(BJ)": -19.9, "r²SCAN-D4": -23.8, "ωB97M(2)": -11.0, "CCSD(T)": -11.1}, "agreement": "The 5 values agree on its sign. They span 13 kJ/mol, or 110% of ωB97M-V's.", "its_parts_kJ_per_mol": {"ωB97M-V electronic energy": -6.5, "spin–orbit shift": 0.0, "PBE0-D3(BJ) zero-point energy": 2.0, "heating to 298 K": -7.1}, "PBE0-D3(BJ)_entropy_at_298_K_J_per_mol_K": -171, "ωB97M-V_Gibbs_energy_at_1_bar_kJ_per_mol": {"298 K": 40, "500 K": 73, "700 K": 104}, "D3(BJ)_dispersion's_part_of_PBE0's_value_kJ_per_mol": -12.2}, "saddle_in_PBE0-D3(BJ)": {"imaginary_wavenumber_cm⁻¹": 860, "breaking": [{"bond": "N–H", "length_Å": 1.313, "order": 0.42}, {"bond": "Ru–N", "length_Å": 3.23, "order": 0.0}], "forming": [{"bond": "N–H", "length_Å": 1.232, "order": 0.47}, {"bond": "Ru–N", "length_Å": 2.118, "order": 0.43}], "moving_hydrogen's_intrinsic_charge_e": 0.29, "centre's_intrinsic_charge_e": 0.82, "atoms_Å": "Ru 0.000 0.000 0.000; C -3.015 -1.103 -0.959; N -1.699 -0.577 -1.135; C -1.230 -0.049 -2.251; C -1.963 -0.054 -3.554; N -0.043 0.481 -2.030; C 0.823 1.134 -2.953; H -3.721 -0.343 -0.601; H -2.988 -1.902 -0.217; H -3.424 -1.524 -1.884; H -2.312 -1.061 -3.790; H -1.339 0.293 -4.373; H -2.841 0.592 -3.494; H 0.996 2.175 -2.657; H 0.425 1.143 -3.971; H 1.802 0.643 -2.984; C -1.271 -4.297 1.128; N -0.811 -2.942 1.058; C -0.947 -2.070 2.037; C -1.620 -2.480 3.320; N -0.493 -0.838 1.891; C -0.535 0.057 3.024; H -0.961 -4.806 0.214; H -2.364 -4.382 1.184; H -0.851 -4.861 1.969; H -2.280 -1.697 3.689; H -2.204 -3.385 3.178; H -0.878 -2.682 4.097; H 0.275 0.781 2.941; H -1.472 0.627 3.069; H -0.407 -0.456 3.979; C -0.770 1.646 0.440; O -1.223 2.675 0.654; C 1.676 0.567 0.550; O 2.728 0.923 0.836; N 0.753 -1.881 -0.618; H -0.057 -2.562 0.161; H 1.733 -2.051 -0.437; H 0.608 -1.974 -1.615"}}, "repeat_with_ωB97M-V's_structures": {"reaction": {"enthalpy_at_298_K_kJ_per_mol": {"ωB97M-V": 122.1, "PBE0-D3(BJ)": 114.7, "r²SCAN-D4": 109.9, "ωB97M(2)": 127.7}, "change_from_the_first_kJ_per_mol": {"ωB97M-V electronic energy": 0.2, "zero-point energy": -1.3}}}, "rates": {"method": "Transition-state theory for this one path, with no tunnelling or recrossing, for a free precursor molecule in 100 Pa of the co-reactant. It's capped where the step or its reverse would outrun the collisions of hard spheres 5 Å across. Where the two bind by over about 90 kJ/mol, most of the precursor can be held as their complex, and reacts more slowly than this. It's the forward rate alone, in the high-pressure limit, so a small molecule at a reactor's pressure can be far slower, and a surface far faster. The rates aren't checked against measurements, and an error of 10 kJ/mol changes one 8-fold at 300 °C. The methods share their entropies, whose error can be tenfold too, and isn't in the spread.", "200 °C": {"log10_of_the_rate_per_s": {"ωB97M-V": -4.3, "PBE0-D3(BJ)": -3.3, "r²SCAN-D4": -3.0, "ωB97M(2)": -5.1, "CCSD(T)": -4.9}, "spread_across_methods_in_powers_of_ten": 2.1, "in_ωB97M-V": {"set_by": "the products' parting", "ΔH_kJ_per_mol": 122, "log10_of_the_prefactor_of_exp(−ΔH/RT)_per_s": 9.2}}, "300 °C": {"log10_of_the_rate_per_s": {"ωB97M-V": -1.8, "PBE0-D3(BJ)": -1.1, "r²SCAN-D4": -0.8, "ωB97M(2)": -2.5, "CCSD(T)": -2.3}, "spread_across_methods_in_powers_of_ten": 1.8, "in_ωB97M-V": {"set_by": "the products' parting", "ΔH_kJ_per_mol": 122, "log10_of_the_prefactor_of_exp(−ΔH/RT)_per_s": 9.3}}, "400 °C": {"log10_of_the_rate_per_s": {"ωB97M-V": -0.1, "PBE0-D3(BJ)": 0.5, "r²SCAN-D4": 0.8, "ωB97M(2)": -0.7, "CCSD(T)": -0.5}, "spread_across_methods_in_powers_of_ten": 1.5, "in_ωB97M-V": {"set_by": "the products' parting", "ΔH_kJ_per_mol": 122, "log10_of_the_prefactor_of_exp(−ΔH/RT)_per_s": 9.3}}}, "species": [{"species": "Ru(Me-amd)2(CO)2", "name": "dicarbonylbis(N,N'-dimethylacetamidinato)ruthenium", "formula": "C10H18N4O2Ru", "spin": "singlet", "spins_tried": ["singlet", "triplet", "quintet"], "starts_relaxed": {"by the learned potential": 46, "by DFT, until clearly higher": 6}, "in_PBE0-D3(BJ)": {"bonds_to_the_centre": [{"ligand": "Me-amd", "count": 2, "binds": "by 2 of its 2 possible donor atoms", "distances_Å": {"Ru–N": [2.08, 2.122]}, "sum_of_those_bonds'_orders": 0.82, "ligand's_intrinsic_charge_e": -0.33}, {"ligand": "CO", "count": 2, "distances_Å": {"Ru–C": 1.857}, "bond_order": 1.08, "relaxed_force_constant_N_per_m": 326, "ligand's_intrinsic_charge_e": -0.08}], "angles_degrees": {"C–Ru–C": [91], "C–Ru–N": [94, 95, 104, 166], "N–Ru–N": [62, 85, 97, 153]}, "centre's_charge_e": {"intrinsic": 0.82, "Bader": 1.23}, "dipole_moment_D": 4.41, "highest_filled_level_eV": -5.48, "orbital_gap_eV": 5.08, "zero_point_energy_kJ_per_mol": 737.0, "entropy_at_298_K_J_per_mol_K": 647, "strongest_harmonic_infrared_bands_[cm⁻¹,km/mol]": [[1587, 193], [1634, 474], [2054, 938], [2120, 824], [2978, 197]], "atoms_Å": "Ru 0.000 0.000 0.000; C -3.238 -0.487 -0.492; N -1.920 -0.121 -0.896; C -1.414 -0.320 -2.102; C -2.219 -0.710 -3.298; N -0.107 -0.152 -2.072; C 0.818 -0.254 -3.153; H -3.574 0.169 0.314; H -3.287 -1.518 -0.111; H -3.964 -0.405 -1.307; H -2.484 -1.769 -3.248; H -1.673 -0.542 -4.224; H -3.146 -0.138 -3.336; H 1.443 0.643 -3.207; H 0.322 -0.372 -4.120; H 1.490 -1.108 -3.018; C -0.545 -3.254 -0.288; N -0.283 -2.056 0.441; C -0.730 -1.798 1.659; C -1.351 -2.814 2.560; N -0.571 -0.518 1.932; C -0.904 0.172 3.135; H 0.265 -3.442 -0.995; H -1.475 -3.192 -0.872; H -0.626 -4.131 0.362; H -2.369 -3.040 2.231; H -0.781 -3.743 2.535; H -1.398 -2.467 3.589; H -0.053 0.764 3.483; H -1.737 0.866 2.975; H -1.190 -0.507 3.943; C 0.018 1.857 0.016; O 0.008 3.001 0.065; C 1.821 -0.039 0.364; O 2.950 -0.076 0.546"}}, {"species": "NH3", "name": "ammonia", "formula": "H3N", "smiles": "N", "spin": "singlet"}, {"species": "Ru(NH2)(Me-amd)(CO)2", "name": "amidodicarbonyl(N,N'-dimethylacetamidinato)ruthenium", "formula": "C6H11N3O2Ru", "spin": "singlet", "spins_tried": ["singlet", "triplet", "quintet"], "starts_relaxed": {"by the learned potential": 46, "by DFT, until clearly higher": 7}, "in_PBE0-D3(BJ)": {"bonds_to_the_centre": [{"ligand": "NH2", "count": 1, "distances_Å": {"Ru–N": 1.939}, "bond_order": 0.82, "relaxed_force_constant_N_per_m": 295, "ligand's_intrinsic_charge_e": -0.35}, {"ligand": "Me-amd", "count": 1, "binds": "by 2 of its 2 possible donor atoms", "distances_Å": {"Ru–N": [2.121, 2.127]}, "sum_of_those_bonds'_orders": 0.8, "ligand's_intrinsic_charge_e": -0.33}, {"ligand": "CO", "count": 1, "distances_Å": {"Ru–C": 1.815}, "bond_order": 1.23, "relaxed_force_constant_N_per_m": 339, "ligand's_intrinsic_charge_e": -0.06}, {"ligand": "CO", "count": 1, "distances_Å": {"Ru–C": 1.866}, "bond_order": 1.05, "relaxed_force_constant_N_per_m": 318, "ligand's_intrinsic_charge_e": -0.08}], "angles_degrees": {"C–Ru–C": [89], "C–Ru–N": [90, 93, 97, 106, 121, 166], "N–Ru–N": [61, 94, 143]}, "centre's_charge_e": {"intrinsic": 0.81, "Bader": 1.16}, "dipole_moment_D": 3.59, "highest_filled_level_eV": -5.75, "orbital_gap_eV": 4.27, "zero_point_energy_kJ_per_mol": 462.5, "entropy_at_298_K_J_per_mol_K": 525, "strongest_harmonic_infrared_bands_[cm⁻¹,km/mol]": [[1579, 101], [1606, 224], [2050, 983], [2121, 789], [2995, 106]], "atoms_Å": "Ru 0.000 0.000 0.000; N 1.595 -1.082 -0.208; H 2.553 -0.774 -0.138; H 1.562 -1.920 -0.775; C -2.629 0.882 1.816; N -1.927 0.042 0.901; C -2.266 -1.158 0.472; C -3.499 -1.914 0.839; N -1.324 -1.621 -0.341; C -1.309 -2.933 -0.909; H -2.075 0.997 2.754; H -3.621 0.494 2.063; H -2.761 1.882 1.393; H -4.185 -1.312 1.429; H -4.018 -2.245 -0.062; H -3.237 -2.804 1.414; H -0.805 -3.664 -0.264; H -0.773 -2.914 -1.860; H -2.316 -3.310 -1.114; C -0.589 1.073 -1.341; O -0.884 1.713 -2.246; C 0.939 1.451 0.702; O 1.477 2.353 1.153"}}, {"species": "HMe-amd", "name": "N,N'-dimethylacetamidine", "formula": "C4H10N2", "smiles": "CN=C(C)NC", "spin": "singlet"}], "run_times": ["search over shapes, conformers and spins, with the learned potential OrbMol-v2, 4 runs (4 to 35 atoms): 11 to 679 s each on 4 vCPUs (AMD EPYC).", "PBE0-D3(BJ) relaxations and vibrations, in the DFT code, 2 runs (23 to 35 atoms): 734 to 1,843 s each on 16 vCPUs (AMD EPYC).", "single points in four functionals, with PBE0's charges and bond orders, in the DFT code, 5 runs (23 to 39 atoms): 138 to 1,060 s each on 16 vCPUs (AMD EPYC, Intel Xeon).", "PBE0-D3(BJ) relaxations and vibrations, in the DFT code, 2 runs (4 to 16 atoms): 7 to 44 s each on 4 vCPUs (AMD EPYC).", "single points in four functionals, with PBE0's charges and bond orders, in the DFT code, 4 runs (4 to 16 atoms): 7 to 63 s each on 4 vCPUs (AMD EPYC).", "PBE0 single points without and with spin–orbit coupling, in the DFT code, 2 runs (35 to 39 atoms): 33 to 34 s each on 16 vCPUs (AMD EPYC).", "CCSD(T) in a triple-zeta basis, and MP2 in a quadruple-zeta one, in the DFT code, 3 runs (23 to 39 atoms): 45 to 301 s each on one H200.", "PBE0 single points without and with spin–orbit coupling, in the DFT code, 2 runs (4 to 16 atoms): 3 to 6 s each on 4 vCPUs (AMD EPYC).", "CCSD(T) in a triple-zeta basis, and MP2 in a quadruple-zeta one, in the DFT code (4 atoms): 3 s on 4 vCPUs (AMD EPYC).", "PBE0 single points without and with spin–orbit coupling, in the DFT code (23 atoms): 28 s on 8 vCPUs (AMD EPYC).", "CCSD(T) in a triple-zeta basis, and MP2 in a quadruple-zeta one, in the DFT code (16 atoms): 42 s on 16 vCPUs (AMD EPYC).", "search for the saddle point, with the learned potential OrbMol-v2 (39 atoms): 1,357 s on 4 vCPUs (AMD EPYC).", "PBE0-D3(BJ) saddle search and vibrations, in the DFT code (39 atoms): 574 s on 16 vCPUs (AMD EPYC).", "ωB97M-V relaxation and vibrations, in the DFT code (35 atoms): 747 s on 32 vCPUs (AMD EPYC).", "ωB97M-V relaxation and vibrations, in the DFT code (4 atoms): 12 s on 4 vCPUs (AMD EPYC).", "ωB97M-V relaxation and vibrations, in the DFT code (23 atoms): 1,671 s on 16 vCPUs (Intel Xeon).", "ωB97M-V relaxation and vibrations, in the DFT code (16 atoms): 352 s on 8 vCPUs (Intel Xeon)."]}